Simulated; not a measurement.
{"formula": "CsBi2CuS4", "space_group": "Cmc2_1", "property": "band gap", "method": {"name": "HSE06, without phonons or spin–orbit coupling, but for the values that name the coupling", "program": "dft", "known_error": "In our tests on 56 compounds of Tl, Pb or Bi, HSE06 without spin–orbit coupling missed the measured gap by 0.5 eV on average, and was usually too wide."}, "notes": ["HSE06's band edges were sought on its k-mesh, at points where the ground state's bands lie at or near their edges, and where its own levels pointed to a narrower gap. So a place that symmetry doesn't fix is usually taken from those bands, and is only rough.", "The change that spin–orbit coupling makes to the gap is from HSE06 made self-consistent with it.", "The gap with the coupling is the one to compare with measurement.", "In our tests on 16 gaps under 4 eV, HSE06 with the coupling was 0.2 eV narrower than measured on average, and it can be 1 eV narrower in an ionic crystal.", "Coordinates of k are in the reciprocal axes of the conventional cell.", "The remaining notes are on the crystal's structure and ground state.", "The ground state's two gaps alone don't show whether spin–orbit coupling has inverted the bands."], "structure": {"cell": {"a": 4.054, "b": 14.155, "c": 14.423}, "sites": [["Cs", "4a", 0, 0.1038, 0], ["Bi", "4a", 0, 0.3591, 0.1984], ["Bi", "4a", 0, 0.3718, 0.8102], ["Cu", "4a", 0, 0.1603, 0.5063], ["S", "4a", 0, 0.0033, 0.7575], ["S", "4a", 0, 0.2568, 0.6395], ["S", "4a", 0, 0.258, 0.3571], ["S", "4a", 0, 0.4099, 0.9932]], "relaxed_in": "r²SCAN+rVV10", "starting_structure": "a measured one from the Crystallography Open Database"}, "values": {"band_gap_eV": 1.27, "gap_type": "direct", "valence_top_at": "near k = (0, 1, 0.39)", "conduction_bottom_at": "near k = (0, 1, 0.39)", "least_direct_gap_eV": 1.27, "band_gap_with_spin_orbit_eV": 0.63, "gap_type_with_spin_orbit": "indirect, but nearly direct", "least_direct_gap_with_spin_orbit_eV": 0.65}, "ground_state": {"method": "r²SCAN+rVV10", "program": "dft", "energy_above_hull_meV_per_atom": 3, "band_gap_eV": 0.69, "band_gap_with_spin_orbit_eV": 0.25, "magnetic_order": "none"}, "run_times": {"this_property": ["HSE06 single point with band energies (16 atoms, 40 k-points, bands at 4 k-points): 54 s on 32 vCPUs (AMD EPYC).", "HSE06 single point with band energies, 2 runs (16 atoms, bands at 4 k-points): 44 s (12 k-points) and 59 s (24 k-points) on 16 vCPUs (AMD EPYC).", "HSE06+SOC single point with band energies, 3 runs (16 atoms, 24 k-points): from 8.9 min (bands at 3 k-points) to 13 min (bands at 7 k-points) on 16 vCPUs (AMD EPYC), summing to 35 min.", "Together these used 10 vCPU-hours."]}}